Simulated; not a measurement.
{"material": "amorphous GaNbO₄ on GaN", "family": "amorphous insulators on GaN and silicon carbide", "design": {"channel": "GaN", "host": "Nb", "guest": "Ga", "share": 0.5, "nitrogen": 0}, "what": "one periodic stack of amorphous GaNbO₄ and GaN(0001), with two interfaces", "formula": "Ga139Nb19H18N120O85", "method": "Quenched from the melt with the learned potential PET-MAD, and partly relaxed in r²SCAN with the channel's inner planes held. The barriers use this stack's line-up, HSE06 edges for the channel, and dielectric-dependent PBE0 edges for the vibrating glass. The channel is two mirrored halves, whose backs are capped with hydrogen and face each other across a gap.", "check_against_measurements": {"summary": "Barriers for holes were compared with 18 photoemission values from three groups, mostly of simple oxides on GaN. A change of insulator within one group's values was 0.63 eV off, against 1.03 eV for predicting no change, but among the metal oxides alone it was hardly better than predicting no change. Barriers for electrons failed the same check (1.6 eV off, no better than no change), and oxynitrides, the interface's own dipole and the other properties are unchecked.", "properties": {"barrier for holes": {"bar": "missed, with an error in a change of 0.63 eV, where 0.5 was allowed and predicting no change gives 1.03", "least_change_taken_as_resolved": "0.65 eV"}}, "failed": {"barrier for electrons": "an error in a change of 1.63 eV, against a bar of 0.50 and 1.60 for predicting no change"}}, "known_limit": "Against 12 measured cases on GaN and SiC, ten of this method's conduction edges were within about 0.8 eV, as often high as low. MgO's was about 3 eV too low, and that of an oxide of Al and Ti 1.5 eV too high. So a change in the barrier for electrons between insulators was no better than predicting none.", "caveats": ["By our own rule, a cell is partly crystallised if its cations' strongest Bragg peak is over half a perfect crystal's. Glassy ones have 0.15 to 0.4 of it, and some lie between.", "The hybrid's gaps of these glasses can miss those of real films by about 2 eV either way. Silica's is 9.9 eV against a measured 8.9 (Afanas'ev and Stesmans, 2000), and MgO's barriers on GaN are 2.3 eV for holes and 0.1 for electrons, against a measured 1.2 and 2.8 (Supardan and colleagues, 2019)."], "against_photoemission": "This very pair wasn't compared. In the check's Ga₂O₃ on GaN, the insulator's conduction edge over the channel's valence edge is 0.38 eV below one group's measured value, and the barrier for holes is within 0.1 eV of one group's measured value. This design may miss by another amount.", "quench_ps": 14.4, "partly_crystallised": false, "strongest_bragg_peak_of_the_cations": 0.251, "barriers_ev": {"electrons": 1.047, "holes": 1.432}, "r2scan_gap_at_one_k_point_ev": 2.306, "largest_force_left_ev_angstrom": 0.449, "structure_from_learned_potential": {"lattice_angstrom": [[9.567, 5.524, 0.0], [-9.567, 5.524, 0.0], [0.0, 0.0, 50.475]], "sites_fractional": [["Ga", 0.0007, 0.5014, 0.5566], ["Ga", 0.1641, 0.834, 0.5553], ["Ga", 0.0012, 0.0002, 0.557], ["Ga", 0.166, 0.34, 0.555], ["Ga", 0.3348, 0.6741, 0.557], ["Ga", 0.3318, 0.1719, 0.556], ["Ga", 0.4994, 0.5026, 0.5542], ["Ga", 0.6628, 0.8355, 0.5537], ["Ga", 0.4985, 0.0063, 0.5542], ["Ga", 0.6666, 0.3385, 0.5558], ["Ga", 0.8318, 0.6703, 0.5538], ["Ga", 0.8394, 0.1717, 0.5579], ["N", 0.1663, 0.6676, 0.5436], ["N", 0.3292, 0.0043, 0.5427], ["N", 0.1646, 0.1698, 0.544], ["N", 0.3344, 0.5075, 0.5432], ["N", 0.4979, 0.8393, 0.5423], ["N", 0.4988, 0.3348, 0.5423], ["N", 0.6636, 0.6685, 0.5415], ["N", 0.8356, 0.0032, 0.5439], ["N", 0.671, 0.172, 0.5442], ["N", 0.8348, 0.5023, 0.5435], ["N", 0.0001, 0.8356, 0.5424], ["N", 0.9998, 0.3369, 0.5425], ["Ga", 0.1667, 0.6664, 0.5049], ["Ga", 0.3324, 0.0006, 0.5043], ["Ga", 0.1663, 0.1667, 0.5049], ["Ga", 0.3335, 0.5015, 0.5045], ["Ga", 0.4992, 0.8336, 0.5041], ["Ga", 0.4997, 0.3331, 0.5041], ["Ga", 0.6661, 0.6667, 0.5036], ["Ga", 0.8344, 0.0012, 0.505], ["Ga", 0.6682, 0.1676, 0.505], ["Ga", 0.8339, 0.4999, 0.5046], ["Ga", 0.0004, 0.8341, 0.5042], ["Ga", 0.9996, 0.3336, 0.5044], ["N", 0.0, 0.5, 0.4917], ["N", 0.1667, 0.8333, 0.4917], ["N", 0.0, 0.0, 0.4917], ["N", 0.1667, 0.3333, 0.4917], ["N", 0.3333, 0.6667, 0.4917], ["N", 0.3333, 0.1667, 0.4917], ["N", 0.5, 0.5, 0.4917], ["N", 0.6667, 0.8333, 0.4917], ["N", 0.5, 0.0, 0.4917], ["N", 0.6667, 0.3333, 0.4917], ["N", 0.8333, 0.6667, 0.4917], ["N", 0.8333, 0.1667, 0.4917], ["Ga", 0.0, 0.5, 0.453], ["Ga", 0.1667, 0.8333, 0.453], ["Ga", 0.0, 0.0, 0.453], ["Ga", 0.1667, 0.3333, 0.453], ["Ga", 0.3333, 0.6667, 0.453], ["Ga", 0.3333, 0.1667, 0.453], ["Ga", 0.5, 0.5, 0.453], ["Ga", 0.6667, 0.8333, 0.453], ["Ga", 0.5, 0.0, 0.453], ["Ga", 0.6667, 0.3333, 0.453], ["Ga", 0.8333, 0.6667, 0.453], ["Ga", 0.8333, 0.1667, 0.453], ["N", 0.1667, 0.6667, 0.4403], ["N", 0.3333, 1.0, 0.4403], ["N", 0.1667, 0.1667, 0.4403], ["N", 0.3333, 0.5, 0.4403], ["N", 0.5, 0.8333, 0.4403], ["N", 0.5, 0.3333, 0.4403], ["N", 0.6667, 0.6667, 0.4403], ["N", 0.8333, 1.0, 0.4403], ["N", 0.6667, 0.1667, 0.4403], ["N", 0.8333, 0.5, 0.4403], ["N", 0.0, 0.8333, 0.4403], ["N", 1.0, 0.3333, 0.4403], ["Ga", 0.1667, 0.6667, 0.4015], ["Ga", 0.3333, 1.0, 0.4015], ["Ga", 0.1667, 0.1667, 0.4015], ["Ga", 0.3333, 0.5, 0.4015], ["Ga", 0.5, 0.8333, 0.4015], ["Ga", 0.5, 0.3333, 0.4015], ["Ga", 0.6667, 0.6667, 0.4015], ["Ga", 0.8333, 1.0, 0.4015], ["Ga", 0.6667, 0.1667, 0.4015], ["Ga", 0.8333, 0.5, 0.4015], ["Ga", 0.0, 0.8333, 0.4015], ["Ga", 1.0, 0.3333, 0.4015], ["N", 0.0, 0.5, 0.3888], ["N", 0.1667, 0.8333, 0.3888], ["N", 0.0, 0.0, 0.3888], ["N", 0.1667, 0.3333, 0.3888], ["N", 0.3333, 0.6667, 0.3888], ["N", 0.3333, 0.1667, 0.3888], ["N", 0.5, 0.5, 0.3888], ["N", 0.6667, 0.8333, 0.3888], ["N", 0.5, 0.0, 0.3888], ["N", 0.6667, 0.3333, 0.3888], ["N", 0.8333, 0.6667, 0.3888], ["N", 0.8333, 0.1667, 0.3888], ["Ga", 0.0, 0.5, 0.3501], ["Ga", 0.1667, 0.8333, 0.3501], ["Ga", 0.0, 0.0, 0.3501], ["Ga", 0.1667, 0.3333, 0.3501], ["Ga", 0.3333, 0.6667, 0.3501], ["Ga", 0.3333, 0.1667, 0.3501], ["Ga", 0.5, 0.5, 0.3501], ["Ga", 0.6667, 0.8333, 0.3501], ["Ga", 0.5, 0.0, 0.3501], ["Ga", 0.6667, 0.3333, 0.3501], ["Ga", 0.8333, 0.6667, 0.3501], ["Ga", 0.8333, 0.1667, 0.3501], ["N", 0.1667, 0.6667, 0.3374], ["N", 0.3333, 1.0, 0.3374], ["N", 0.1667, 0.1667, 0.3374], ["N", 0.3333, 0.5, 0.3374], ["N", 0.5, 0.8333, 0.3374], ["N", 0.5, 0.3333, 0.3374], ["N", 0.6667, 0.6667, 0.3374], ["N", 0.8333, 1.0, 0.3374], ["N", 0.6667, 0.1667, 0.3374], ["N", 0.8333, 0.5, 0.3374], ["N", 0.0, 0.8333, 0.3374], ["N", 1.0, 0.3333, 0.3374], ["H", 0.3333, 1.0, 0.3172], ["H", 0.1667, 0.1667, 0.3172], ["H", 0.3333, 0.5, 0.3172], ["H", 0.5, 0.8333, 0.3172], ["H", 0.6667, 0.6667, 0.3172], ["H", 0.6667, 0.1667, 0.3172], ["H", 0.8333, 0.5, 0.3172], ["H", 0.0, 0.8333, 0.3172], ["H", 1.0, 0.3333, 0.3172], ["Ga", 0.0057, 0.5014, 0.9994], ["Ga", 0.171, 0.8391, 0.9983], ["Ga", 0.0004, 0.0066, 0.9984], ["Ga", 0.1645, 0.3296, 0.0041], ["Ga", 0.3352, 0.6692, 0.9975], ["Ga", 0.3319, 0.1681, 0.0008], ["Ga", 0.5009, 0.5021, 0.0062], ["Ga", 0.6706, 0.8394, 0.9995], ["Ga", 0.5012, 0.0066, 0.9992], ["Ga", 0.6756, 0.3377, 0.9991], ["Ga", 0.8407, 0.6687, 1.0], ["Ga", 0.8339, 0.1678, 0.9998], ["N", 0.1694, 0.6713, 0.0115], ["N", 0.3343, 0.0027, 0.0132], ["N", 0.1669, 0.1646, 0.0144], ["N", 0.3347, 0.5026, 0.0136], ["N", 0.5005, 0.8364, 0.0111], ["N", 0.5051, 0.3357, 0.0117], ["N", 0.6709, 0.6691, 0.0118], ["N", 0.835, 0.0028, 0.0134], ["N", 0.6677, 0.17, 0.0129], ["N", 0.8388, 0.5023, 0.0131], ["N", 0.0034, 0.8393, 0.0112], ["N", 0.998, 0.3348, 0.0137], ["Ga", 0.167, 0.6676, 0.0505], ["Ga", 0.3334, 0.9996, 0.0513], ["Ga", 0.166, 0.165, 0.0521], ["Ga", 0.3324, 0.5011, 0.0524], ["Ga", 0.4998, 0.834, 0.0504], ["Ga", 0.5009, 0.3317, 0.0517], ["Ga", 0.6694, 0.6691, 0.0517], ["Ga", 0.8344, 0.0011, 0.0513], ["Ga", 0.6669, 0.1667, 0.0511], ["Ga", 0.8343, 0.4998, 0.0513], ["Ga", 0.0016, 0.8354, 0.0505], ["Ga", 0.9981, 0.3333, 0.0518], ["N", 0.0, 0.5, 0.0641], ["N", 0.1667, 0.8333, 0.0641], ["N", 0.0, 0.0, 0.0641], ["N", 0.1667, 0.3333, 0.0641], ["N", 0.3333, 0.6667, 0.0641], ["N", 0.3333, 0.1667, 0.0641], ["N", 0.5, 0.5, 0.0641], ["N", 0.6667, 0.8333, 0.0641], ["N", 0.5, 0.0, 0.0641], ["N", 0.6667, 0.3333, 0.0641], ["N", 0.8333, 0.6667, 0.0641], ["N", 0.8333, 0.1667, 0.0641], ["Ga", 0.0, 0.5, 0.1029], ["Ga", 0.1667, 0.8333, 0.1029], ["Ga", 0.0, 0.0, 0.1029], ["Ga", 0.1667, 0.3333, 0.1029], ["Ga", 0.3333, 0.6667, 0.1029], ["Ga", 0.3333, 0.1667, 0.1029], ["Ga", 0.5, 0.5, 0.1029], ["Ga", 0.6667, 0.8333, 0.1029], ["Ga", 0.5, 0.0, 0.1029], ["Ga", 0.6667, 0.3333, 0.1029], ["Ga", 0.8333, 0.6667, 0.1029], ["Ga", 0.8333, 0.1667, 0.1029], ["N", 0.1667, 0.6667, 0.1156], ["N", 0.3333, 1.0, 0.1156], ["N", 0.1667, 0.1667, 0.1156], ["N", 0.3333, 0.5, 0.1156], ["N", 0.5, 0.8333, 0.1156], ["N", 0.5, 0.3333, 0.1156], ["N", 0.6667, 0.6667, 0.1156], ["N", 0.8333, 1.0, 0.1156], ["N", 0.6667, 0.1667, 0.1156], ["N", 0.8333, 0.5, 0.1156], ["N", 0.0, 0.8333, 0.1156], ["N", 1.0, 0.3333, 0.1156], ["Ga", 0.1667, 0.6667, 0.1544], ["Ga", 0.3333, 1.0, 0.1544], ["Ga", 0.1667, 0.1667, 0.1544], ["Ga", 0.3333, 0.5, 0.1544], ["Ga", 0.5, 0.8333, 0.1544], ["Ga", 0.5, 0.3333, 0.1544], ["Ga", 0.6667, 0.6667, 0.1544], ["Ga", 0.8333, 1.0, 0.1544], ["Ga", 0.6667, 0.1667, 0.1544], ["Ga", 0.8333, 0.5, 0.1544], ["Ga", 0.0, 0.8333, 0.1544], ["Ga", 1.0, 0.3333, 0.1544], ["N", 0.0, 0.5, 0.167], ["N", 0.1667, 0.8333, 0.167], ["N", 0.0, 0.0, 0.167], ["N", 0.1667, 0.3333, 0.167], ["N", 0.3333, 0.6667, 0.167], ["N", 0.3333, 0.1667, 0.167], ["N", 0.5, 0.5, 0.167], ["N", 0.6667, 0.8333, 0.167], ["N", 0.5, 0.0, 0.167], ["N", 0.6667, 0.3333, 0.167], ["N", 0.8333, 0.6667, 0.167], ["N", 0.8333, 0.1667, 0.167], ["Ga", 0.0, 0.5, 0.2058], ["Ga", 0.1667, 0.8333, 0.2058], ["Ga", 0.0, 0.0, 0.2058], ["Ga", 0.1667, 0.3333, 0.2058], ["Ga", 0.3333, 0.6667, 0.2058], ["Ga", 0.3333, 0.1667, 0.2058], ["Ga", 0.5, 0.5, 0.2058], ["Ga", 0.6667, 0.8333, 0.2058], ["Ga", 0.5, 0.0, 0.2058], ["Ga", 0.6667, 0.3333, 0.2058], ["Ga", 0.8333, 0.6667, 0.2058], ["Ga", 0.8333, 0.1667, 0.2058], ["N", 0.1667, 0.6667, 0.2185], ["N", 0.3333, 1.0, 0.2185], ["N", 0.1667, 0.1667, 0.2185], ["N", 0.3333, 0.5, 0.2185], ["N", 0.5, 0.8333, 0.2185], ["N", 0.5, 0.3333, 0.2185], ["N", 0.6667, 0.6667, 0.2185], ["N", 0.8333, 1.0, 0.2185], ["N", 0.6667, 0.1667, 0.2185], ["N", 0.8333, 0.5, 0.2185], ["N", 0.0, 0.8333, 0.2185], ["N", 1.0, 0.3333, 0.2185], ["H", 0.3333, 1.0, 0.2387], ["H", 0.1667, 0.1667, 0.2387], ["H", 0.3333, 0.5, 0.2387], ["H", 0.5, 0.8333, 0.2387], ["H", 0.6667, 0.6667, 0.2387], ["H", 0.6667, 0.1667, 0.2387], ["H", 0.8333, 0.5, 0.2387], ["H", 0.0, 0.8333, 0.2387], ["H", 1.0, 0.3333, 0.2387], ["O", 0.6797, 0.0329, 0.9224], ["O", 0.4175, 0.2122, 0.8723], ["O", 0.121, 0.758, 0.7172], ["Nb", 0.6693, 0.3274, 0.7224], ["Ga", 0.1432, 0.7658, 0.8954], ["Nb", 0.1405, 0.1947, 0.9371], ["O", 0.8456, 0.2702, 0.6419], ["O", 0.7204, 0.9327, 0.7249], ["Nb", 0.9511, 0.7002, 0.7255], ["O", 0.1187, 0.4847, 0.6439], ["O", 0.2189, 0.3784, 0.9238], ["O", 0.1941, 0.7291, 0.8624], ["Ga", 0.6685, 0.5254, 0.6077], ["Ga", 0.7174, 0.3309, 0.6501], ["O", 0.5847, 0.1597, 0.6356], ["O", 0.5804, 0.5566, 0.6758], ["O", 0.8159, 0.9902, 0.6303], ["Nb", 0.0214, 0.8148, 0.7951], ["O", 0.9691, 0.1297, 0.6807], ["O", 0.2071, 0.8791, 0.9619], ["O", 0.0541, 0.3902, 0.8856], ["O", 0.7012, 0.5058, 0.8211], ["O", 0.6249, 0.3227, 0.6824], ["O", 0.3889, 0.9744, 0.6844], ["Ga", 0.7097, 0.6699, 0.8299], ["O", 0.1134, 0.0303, 0.6546], ["O", 0.8759, 0.6442, 0.9651], ["Ga", 0.1876, 0.4804, 0.9495], ["Ga", 0.8099, 0.8374, 0.6077], ["Ga", 0.7265, 0.1729, 0.8414], ["O", 0.493, 0.4907, 0.5912], ["O", 0.9971, 0.9642, 0.5934], ["O", 0.9231, 0.8058, 0.6354], ["Nb", 0.8738, 0.5143, 0.9417], ["O", 0.3283, 0.6395, 0.9623], ["O", 0.8035, 0.1475, 0.9641], ["Nb", 0.6082, 0.8824, 0.8046], ["Nb", 0.8912, 0.9729, 0.7516], ["Ga", 0.4937, 0.1851, 0.6074], ["O", 0.6664, 0.0148, 0.6746], ["O", 0.7166, 0.3549, 0.9627], ["O", 0.9939, 0.0388, 0.9627], ["Nb", 0.7664, 0.673, 0.6633], ["O", 0.958, 0.7049, 0.7647], ["Ga", 0.0964, 0.9054, 0.6165], ["O", 0.9181, 0.8563, 0.7275], ["O", 0.7108, 0.6907, 0.8652], ["O", 0.752, 0.9336, 0.778], ["O", 0.816, 0.3345, 0.92], ["O", 0.9746, 0.1286, 0.9189], ["O", 0.4355, 0.3216, 0.6404], ["O", 0.7908, 0.8453, 0.9145], ["O", 0.4754, 0.0253, 0.59], ["Nb", 0.0162, 0.3562, 0.616], ["O", 0.5146, 0.1682, 0.9218], ["O", 0.6994, 0.8522, 0.9642], ["O", 0.2061, 0.8939, 0.81], ["Nb", 0.3012, 0.8382, 0.8348], ["O", 0.8222, 0.4881, 0.7308], ["O", 0.271, 0.952, 0.6326], ["O", 0.7903, 0.8369, 0.6773], ["O", 0.8912, 0.7987, 0.8187], ["Nb", 0.8027, 0.9925, 0.939], ["Nb", 0.4783, 0.1111, 0.8852], ["O", 0.1533, 0.2697, 0.6352], ["Ga", 0.2762, 0.0173, 0.6674], ["Nb", 0.8218, 0.7243, 0.8949], ["Nb", 0.4633, 0.37, 0.6855], ["Ga", 0.5109, 0.7201, 0.6154], ["O", 0.8792, 0.5429, 0.8644], ["O", 0.303, 0.1773, 0.6856], ["O", 0.1807, 0.3646, 0.5913], ["O", 0.9559, 0.1399, 0.7349], ["O", 0.6574, 0.6828, 0.6283], ["O", 0.7039, 0.005, 0.8316], ["Nb", 0.3283, 0.0352, 0.942], ["Nb", 0.8022, 0.0814, 0.7038], ["O", 0.8945, 0.3404, 0.8447], ["O", 0.0239, 0.5902, 0.9117], ["O", 0.2219, 0.0982, 0.9205], ["O", 0.758, 0.2192, 0.7138], ["O", 0.8091, 0.6735, 0.5893], ["O", 0.3873, 0.6978, 0.6802], ["Ga", 0.9244, 0.9753, 0.6564], ["O", 0.0256, 0.9694, 0.7757], ["O", 0.011, 0.8174, 0.8887], ["O", 0.0236, 0.4958, 0.9616], ["O", 0.6551, 0.8305, 0.5898], ["O", 0.5981, 0.7114, 0.8108], ["O", 0.4021, 0.7728, 0.8174], ["O", 0.6788, 0.2069, 0.8742], ["O", 0.3117, 0.1715, 0.9647], ["Ga", 0.7001, 0.0668, 0.6374], ["O", 0.7023, 0.2655, 0.8119], ["O", 0.1482, 0.3187, 0.9688], ["O", 0.0085, 0.4829, 0.5934], ["O", 0.772, 0.5654, 0.9159], ["O", 0.4407, 0.9906, 0.8519], ["O", 0.3613, 0.7167, 0.5933], ["Ga", 0.282, 0.5427, 0.6626], ["O", 0.9973, 0.6196, 0.8109], ["Nb", 0.3294, 0.3607, 0.6163], ["Ga", 0.3456, 0.8652, 0.6091], ["Ga", 0.6706, 0.1764, 0.9433], ["O", 0.5893, 0.2373, 0.7541], ["O", 0.5339, 0.9841, 0.7852], ["Ga", 0.1599, 0.2128, 0.6707], ["O", 0.1678, 0.8253, 0.5918], ["O", 0.5175, 0.3787, 0.7201], ["O", 0.8704, 0.6435, 0.6884], ["O", 0.3798, 0.5422, 0.6309], ["O", 0.2924, 0.3976, 0.6813], ["O", 0.7469, 0.5014, 0.639], ["O", 0.3088, 0.9265, 0.9063], ["Ga", 0.605, 0.1661, 0.7842], ["Ga", 0.4648, 0.8765, 0.6718], ["O", 0.5015, 0.8752, 0.6333], ["Nb", 0.9064, 0.4, 0.8859], ["Nb", 0.8515, 0.4821, 0.8291], ["O", 0.4965, 0.0543, 0.964], ["O", 0.6434, 0.3497, 0.5923], ["O", 0.3399, 0.1975, 0.5936], ["O", 0.884, 0.2002, 0.5932]]}, "structure_after_r2scan": {"lattice_angstrom": [[9.567, 5.524, 0.0], [-9.567, 5.524, 0.0], [0.0, 0.0, 50.475]], "sites_fractional": [["Ga", 0.0008, 0.4978, 0.5566], ["Ga", 0.164, 0.828, 0.5549], ["Ga", 0.0014, 0.9932, 0.5574], ["Ga", 0.1659, 0.3331, 0.5554], ["Ga", 0.3333, 0.6667, 0.5565], ["Ga", 0.3316, 0.166, 0.5556], ["Ga", 0.4983, 0.4962, 0.5546], ["Ga", 0.6615, 0.8298, 0.5545], ["Ga", 0.4947, 0.999, 0.5558], ["Ga", 0.6644, 0.3317, 0.5557], ["Ga", 0.8309, 0.6648, 0.5538], ["Ga", 0.835, 0.1648, 0.5588], ["N", 0.1656, 0.6618, 0.5431], ["N", 0.3287, 0.9989, 0.5427], ["N", 0.1635, 0.164, 0.544], ["N", 0.3326, 0.4998, 0.5433], ["N", 0.4975, 0.8349, 0.5428], ["N", 0.4982, 0.3299, 0.5422], ["N", 0.6625, 0.6635, 0.5418], ["N", 0.8351, 0.9985, 0.5448], ["N", 0.6675, 0.1645, 0.5447], ["N", 0.8339, 0.4966, 0.5437], ["N", 0.9993, 0.8296, 0.5423], ["N", 0.998, 0.3303, 0.5437], ["Ga", 0.1666, 0.6658, 0.5045], ["Ga", 0.3328, 0.0001, 0.5043], ["Ga", 0.166, 0.166, 0.5049], ["Ga", 0.3333, 0.5004, 0.5045], ["Ga", 0.4994, 0.8337, 0.5044], ["Ga", 0.4998, 0.3328, 0.504], ["Ga", 0.6659, 0.6663, 0.5038], ["Ga", 0.8343, 0.0006, 0.5054], ["Ga", 0.6673, 0.1662, 0.5052], ["Ga", 0.8338, 0.4993, 0.5046], ["Ga", 0.0003, 0.8335, 0.5041], ["Ga", 0.9993, 0.3327, 0.5049], ["N", 0.0, 0.5, 0.4917], ["N", 0.1667, 0.8333, 0.4917], ["N", 0.0, 0.0, 0.4917], ["N", 0.1667, 0.3333, 0.4917], ["N", 0.3333, 0.6667, 0.4917], ["N", 0.3333, 0.1667, 0.4917], ["N", 0.5, 0.5, 0.4917], ["N", 0.6667, 0.8333, 0.4917], ["N", 0.5, 0.0, 0.4917], ["N", 0.6667, 0.3333, 0.4917], ["N", 0.8333, 0.6667, 0.4917], ["N", 0.8333, 0.1667, 0.4917], ["Ga", 0.0, 0.5, 0.453], ["Ga", 0.1667, 0.8333, 0.453], ["Ga", 0.0, 0.0, 0.453], ["Ga", 0.1667, 0.3333, 0.453], ["Ga", 0.3333, 0.6667, 0.453], ["Ga", 0.3333, 0.1667, 0.453], ["Ga", 0.5, 0.5, 0.453], ["Ga", 0.6667, 0.8333, 0.453], ["Ga", 0.5, 0.0, 0.453], ["Ga", 0.6667, 0.3333, 0.453], ["Ga", 0.8333, 0.6667, 0.453], ["Ga", 0.8333, 0.1667, 0.453], ["N", 0.1667, 0.6667, 0.4403], ["N", 0.3333, 1.0, 0.4403], ["N", 0.1667, 0.1667, 0.4403], ["N", 0.3333, 0.5, 0.4403], ["N", 0.5, 0.8333, 0.4403], ["N", 0.5, 0.3333, 0.4403], ["N", 0.6667, 0.6667, 0.4403], ["N", 0.8333, 1.0, 0.4403], ["N", 0.6667, 0.1667, 0.4403], ["N", 0.8333, 0.5, 0.4403], ["N", 0.0, 0.8333, 0.4403], ["N", 1.0, 0.3333, 0.4403], ["Ga", 0.1667, 0.6667, 0.4015], ["Ga", 0.3333, 1.0, 0.4015], ["Ga", 0.1667, 0.1667, 0.4015], ["Ga", 0.3333, 0.5, 0.4015], ["Ga", 0.5, 0.8333, 0.4015], ["Ga", 0.5, 0.3333, 0.4015], ["Ga", 0.6667, 0.6667, 0.4015], ["Ga", 0.8333, 1.0, 0.4015], ["Ga", 0.6667, 0.1667, 0.4015], ["Ga", 0.8333, 0.5, 0.4015], ["Ga", 0.0, 0.8333, 0.4015], ["Ga", 1.0, 0.3333, 0.4015], ["N", 0.0, 0.5, 0.3888], ["N", 0.1667, 0.8333, 0.3888], ["N", 0.0, 0.0, 0.3888], ["N", 0.1667, 0.3333, 0.3888], ["N", 0.3333, 0.6667, 0.3888], ["N", 0.3333, 0.1667, 0.3888], ["N", 0.5, 0.5, 0.3888], ["N", 0.6667, 0.8333, 0.3888], ["N", 0.5, 0.0, 0.3888], ["N", 0.6667, 0.3333, 0.3888], ["N", 0.8333, 0.6667, 0.3888], ["N", 0.8333, 0.1667, 0.3888], ["Ga", 0.0, 0.5, 0.3501], ["Ga", 0.1667, 0.8333, 0.3501], ["Ga", 0.0, 0.0, 0.3501], ["Ga", 0.1667, 0.3333, 0.3501], ["Ga", 0.3333, 0.6667, 0.3501], ["Ga", 0.3333, 0.1667, 0.3501], ["Ga", 0.5, 0.5, 0.3501], ["Ga", 0.6667, 0.8333, 0.3501], ["Ga", 0.5, 0.0, 0.3501], ["Ga", 0.6667, 0.3333, 0.3501], ["Ga", 0.8333, 0.6667, 0.3501], ["Ga", 0.8333, 0.1667, 0.3501], ["N", 0.1667, 0.6667, 0.3374], ["N", 0.3333, 1.0, 0.3374], ["N", 0.1667, 0.1667, 0.3374], ["N", 0.3333, 0.5, 0.3374], ["N", 0.5, 0.8333, 0.3374], ["N", 0.5, 0.3333, 0.3374], ["N", 0.6667, 0.6667, 0.3374], ["N", 0.8333, 1.0, 0.3374], ["N", 0.6667, 0.1667, 0.3374], ["N", 0.8333, 0.5, 0.3374], ["N", 0.0, 0.8333, 0.3374], ["N", 1.0, 0.3333, 0.3374], ["H", 0.3333, 1.0, 0.3172], ["H", 0.1667, 0.1667, 0.3172], ["H", 0.3333, 0.5, 0.3172], ["H", 0.5, 0.8333, 0.3172], ["H", 0.6667, 0.6667, 0.3172], ["H", 0.6667, 0.1667, 0.3172], ["H", 0.8333, 0.5, 0.3172], ["H", 0.0, 0.8333, 0.3172], ["H", 1.0, 0.3333, 0.3172], ["Ga", 0.0045, 0.5002, 0.9992], ["Ga", 0.1706, 0.8388, 0.9987], ["Ga", 0.9994, 0.0065, 0.9983], ["Ga", 0.1645, 0.3293, 0.0037], ["Ga", 0.3349, 0.6687, 0.9977], ["Ga", 0.3324, 0.168, 0.0013], ["Ga", 0.501, 0.5019, 0.0059], ["Ga", 0.6704, 0.8387, 0.9996], ["Ga", 0.5014, 0.0073, 0.9993], ["Ga", 0.6762, 0.3377, 0.9986], ["Ga", 0.8411, 0.6671, 0.9991], ["Ga", 0.8334, 0.1675, 0.9998], ["N", 0.1689, 0.6708, 0.0116], ["N", 0.3344, 0.0025, 0.0134], ["N", 0.1664, 0.1642, 0.0142], ["N", 0.3346, 0.5019, 0.0135], ["N", 0.5006, 0.8366, 0.0111], ["N", 0.5057, 0.3358, 0.0119], ["N", 0.6718, 0.6686, 0.0116], ["N", 0.8349, 0.0027, 0.0134], ["N", 0.6679, 0.1702, 0.013], ["N", 0.8391, 0.502, 0.013], ["N", 0.0025, 0.8388, 0.0111], ["N", 0.9984, 0.3342, 0.0136], ["Ga", 0.1667, 0.6674, 0.0505], ["Ga", 0.3334, 0.9994, 0.0514], ["Ga", 0.1657, 0.165, 0.052], ["Ga", 0.3324, 0.501, 0.0522], ["Ga", 0.4997, 0.8341, 0.0504], ["Ga", 0.5013, 0.332, 0.0516], ["Ga", 0.6696, 0.669, 0.0515], ["Ga", 0.8344, 0.0012, 0.0513], ["Ga", 0.6669, 0.1669, 0.0511], ["Ga", 0.8344, 0.4999, 0.0511], ["Ga", 0.0012, 0.8351, 0.0503], ["Ga", 0.9981, 0.3333, 0.0517], ["N", 0.0, 0.5, 0.0641], ["N", 0.1667, 0.8333, 0.0641], ["N", 0.0, 0.0, 0.0641], ["N", 0.1667, 0.3333, 0.0641], ["N", 0.3333, 0.6667, 0.0641], ["N", 0.3333, 0.1667, 0.0641], ["N", 0.5, 0.5, 0.0641], ["N", 0.6667, 0.8333, 0.0641], ["N", 0.5, 0.0, 0.0641], ["N", 0.6667, 0.3333, 0.0641], ["N", 0.8333, 0.6667, 0.0641], ["N", 0.8333, 0.1667, 0.0641], ["Ga", 0.0, 0.5, 0.1029], ["Ga", 0.1667, 0.8333, 0.1029], ["Ga", 0.0, 0.0, 0.1029], ["Ga", 0.1667, 0.3333, 0.1029], ["Ga", 0.3333, 0.6667, 0.1029], ["Ga", 0.3333, 0.1667, 0.1029], ["Ga", 0.5, 0.5, 0.1029], ["Ga", 0.6667, 0.8333, 0.1029], ["Ga", 0.5, 0.0, 0.1029], ["Ga", 0.6667, 0.3333, 0.1029], ["Ga", 0.8333, 0.6667, 0.1029], ["Ga", 0.8333, 0.1667, 0.1029], ["N", 0.1667, 0.6667, 0.1156], ["N", 0.3333, 1.0, 0.1156], ["N", 0.1667, 0.1667, 0.1156], ["N", 0.3333, 0.5, 0.1156], ["N", 0.5, 0.8333, 0.1156], ["N", 0.5, 0.3333, 0.1156], ["N", 0.6667, 0.6667, 0.1156], ["N", 0.8333, 1.0, 0.1156], ["N", 0.6667, 0.1667, 0.1156], ["N", 0.8333, 0.5, 0.1156], ["N", 0.0, 0.8333, 0.1156], ["N", 1.0, 0.3333, 0.1156], ["Ga", 0.1667, 0.6667, 0.1544], ["Ga", 0.3333, 1.0, 0.1544], ["Ga", 0.1667, 0.1667, 0.1544], ["Ga", 0.3333, 0.5, 0.1544], ["Ga", 0.5, 0.8333, 0.1544], ["Ga", 0.5, 0.3333, 0.1544], ["Ga", 0.6667, 0.6667, 0.1544], ["Ga", 0.8333, 1.0, 0.1544], ["Ga", 0.6667, 0.1667, 0.1544], ["Ga", 0.8333, 0.5, 0.1544], ["Ga", 0.0, 0.8333, 0.1544], ["Ga", 1.0, 0.3333, 0.1544], ["N", 0.0, 0.5, 0.167], ["N", 0.1667, 0.8333, 0.167], ["N", 0.0, 0.0, 0.167], ["N", 0.1667, 0.3333, 0.167], ["N", 0.3333, 0.6667, 0.167], ["N", 0.3333, 0.1667, 0.167], ["N", 0.5, 0.5, 0.167], ["N", 0.6667, 0.8333, 0.167], ["N", 0.5, 0.0, 0.167], ["N", 0.6667, 0.3333, 0.167], ["N", 0.8333, 0.6667, 0.167], ["N", 0.8333, 0.1667, 0.167], ["Ga", 0.0, 0.5, 0.2058], ["Ga", 0.1667, 0.8333, 0.2058], ["Ga", 0.0, 0.0, 0.2058], ["Ga", 0.1667, 0.3333, 0.2058], ["Ga", 0.3333, 0.6667, 0.2058], ["Ga", 0.3333, 0.1667, 0.2058], ["Ga", 0.5, 0.5, 0.2058], ["Ga", 0.6667, 0.8333, 0.2058], ["Ga", 0.5, 0.0, 0.2058], ["Ga", 0.6667, 0.3333, 0.2058], ["Ga", 0.8333, 0.6667, 0.2058], ["Ga", 0.8333, 0.1667, 0.2058], ["N", 0.1667, 0.6667, 0.2185], ["N", 0.3333, 1.0, 0.2185], ["N", 0.1667, 0.1667, 0.2185], ["N", 0.3333, 0.5, 0.2185], ["N", 0.5, 0.8333, 0.2185], ["N", 0.5, 0.3333, 0.2185], ["N", 0.6667, 0.6667, 0.2185], ["N", 0.8333, 1.0, 0.2185], ["N", 0.6667, 0.1667, 0.2185], ["N", 0.8333, 0.5, 0.2185], ["N", 0.0, 0.8333, 0.2185], ["N", 1.0, 0.3333, 0.2185], ["H", 0.3333, 1.0, 0.2387], ["H", 0.1667, 0.1667, 0.2387], ["H", 0.3333, 0.5, 0.2387], ["H", 0.5, 0.8333, 0.2387], ["H", 0.6667, 0.6667, 0.2387], ["H", 0.6667, 0.1667, 0.2387], ["H", 0.8333, 0.5, 0.2387], ["H", 0.0, 0.8333, 0.2387], ["H", 1.0, 0.3333, 0.2387], ["O", 0.6701, 0.0319, 0.9237], ["O", 0.4025, 0.1908, 0.8719], ["O", 0.1211, 0.8175, 0.7025], ["Nb", 0.6955, 0.31, 0.7217], ["Ga", 0.1401, 0.77, 0.894], ["Nb", 0.1321, 0.1948, 0.9366], ["O", 0.878, 0.2821, 0.6429], ["O", 0.7044, 0.9042, 0.7243], ["Nb", 0.9629, 0.6967, 0.7201], ["O", 0.1469, 0.4843, 0.6431], ["O", 0.2142, 0.3783, 0.9232], ["O", 0.2064, 0.7494, 0.861], ["Ga", 0.6671, 0.5117, 0.6073], ["Ga", 0.7338, 0.3236, 0.6494], ["O", 0.6174, 0.153, 0.6328], ["O", 0.5719, 0.5271, 0.6769], ["O", 0.8248, 0.9781, 0.6304], ["Nb", 0.0121, 0.7581, 0.7918], ["O", 0.9698, 0.1144, 0.6808], ["O", 0.2075, 0.8826, 0.9627], ["O", 0.0391, 0.3809, 0.8847], ["O", 0.672, 0.4572, 0.8233], ["O", 0.6414, 0.303, 0.6818], ["O", 0.4052, 0.963, 0.6832], ["Ga", 0.705, 0.6344, 0.8295], ["O", 0.1092, 0.0034, 0.6629], ["O", 0.8771, 0.6414, 0.9644], ["Ga", 0.1862, 0.4821, 0.9491], ["Ga", 0.8098, 0.8244, 0.608], ["Ga", 0.6762, 0.1192, 0.842], ["O", 0.4918, 0.4805, 0.5914], ["O", 0.9996, 0.9499, 0.5934], ["O", 0.9222, 0.7964, 0.6358], ["Nb", 0.8849, 0.5208, 0.9396], ["O", 0.3289, 0.6378, 0.9626], ["O", 0.8018, 0.1477, 0.9641], ["Nb", 0.593, 0.8443, 0.8058], ["Nb", 0.8543, 0.9266, 0.7516], ["Ga", 0.4973, 0.1756, 0.6094], ["O", 0.6711, 0.9938, 0.6728], ["O", 0.7163, 0.3545, 0.9626], ["O", 0.9909, 0.0398, 0.9626], ["Nb", 0.7502, 0.6487, 0.6636], ["O", 0.0245, 0.7034, 0.7559], ["Ga", 0.0888, 0.873, 0.616], ["O", 0.8655, 0.785, 0.7289], ["O", 0.7016, 0.6744, 0.864], ["O", 0.7238, 0.9291, 0.7772], ["O", 0.8127, 0.339, 0.9189], ["O", 0.9659, 0.1317, 0.9188], ["O", 0.448, 0.2866, 0.6378], ["O", 0.785, 0.8489, 0.9135], ["O", 0.463, 0.0078, 0.592], ["Nb", 0.0391, 0.3675, 0.6166], ["O", 0.5097, 0.1694, 0.9216], ["O", 0.6975, 0.851, 0.9643], ["O", 0.1911, 0.8478, 0.8071], ["Nb", 0.317, 0.8344, 0.8324], ["O", 0.8432, 0.4775, 0.7283], ["O", 0.243, 0.9015, 0.6365], ["O", 0.7878, 0.8184, 0.6782], ["O", 0.8868, 0.7396, 0.8175], ["Nb", 0.7958, 0.9912, 0.9389], ["Nb", 0.4656, 0.0954, 0.8864], ["O", 0.1644, 0.2432, 0.6374], ["Ga", 0.2412, 0.9492, 0.6751], ["Nb", 0.8146, 0.7262, 0.8937], ["Nb", 0.4733, 0.3307, 0.6865], ["Ga", 0.5012, 0.694, 0.6145], ["O", 0.8787, 0.5074, 0.86], ["O", 0.316, 0.1528, 0.6883], ["O", 0.1741, 0.3429, 0.5926], ["O", 0.9547, 0.0898, 0.7356], ["O", 0.6563, 0.6671, 0.6287], ["O", 0.6894, 0.9644, 0.8327], ["Nb", 0.3257, 0.0391, 0.9428], ["Nb", 0.7947, 0.0475, 0.7008], ["O", 0.8585, 0.2848, 0.843], ["O", 0.0426, 0.6168, 0.9158], ["O", 0.2135, 0.0941, 0.9213], ["O", 0.783, 0.2052, 0.7116], ["O", 0.8092, 0.6625, 0.5895], ["O", 0.393, 0.6816, 0.6828], ["Ga", 0.9265, 0.9546, 0.6571], ["O", 0.9739, 0.8953, 0.775], ["O", 0.0015, 0.8105, 0.886], ["O", 0.0222, 0.4904, 0.962], ["O", 0.6529, 0.8177, 0.5907], ["O", 0.6051, 0.6846, 0.8082], ["O", 0.3973, 0.7314, 0.8229], ["O", 0.6675, 0.1778, 0.8763], ["O", 0.316, 0.1751, 0.9652], ["Ga", 0.7542, 0.0972, 0.6272], ["O", 0.6695, 0.2207, 0.8116], ["O", 0.1483, 0.3191, 0.9684], ["O", 0.0137, 0.4807, 0.5938], ["O", 0.7783, 0.5725, 0.9143], ["O", 0.4604, 0.9952, 0.8487], ["O", 0.3524, 0.691, 0.5926], ["Ga", 0.3071, 0.5246, 0.6649], ["O", 0.9508, 0.5512, 0.8016], ["Nb", 0.3289, 0.3306, 0.6173], ["Ga", 0.3368, 0.8404, 0.6111], ["Ga", 0.6698, 0.1825, 0.9437], ["O", 0.623, 0.2091, 0.7532], ["O", 0.4846, 0.9398, 0.793], ["Ga", 0.165, 0.1864, 0.674], ["O", 0.1663, 0.807, 0.591], ["O", 0.5338, 0.3475, 0.7208], ["O", 0.8646, 0.6139, 0.6855], ["O", 0.3871, 0.5137, 0.6322], ["O", 0.3002, 0.3699, 0.6824], ["O", 0.7472, 0.4883, 0.6384], ["O", 0.3058, 0.9256, 0.9058], ["Ga", 0.5834, 0.1167, 0.7831], ["Ga", 0.4723, 0.8582, 0.6701], ["O", 0.4717, 0.828, 0.6333], ["Nb", 0.877, 0.3587, 0.8818], ["Nb", 0.8213, 0.4274, 0.8254], ["O", 0.4952, 0.056, 0.9643], ["O", 0.6413, 0.338, 0.5922], ["O", 0.3389, 0.1841, 0.5928], ["O", 0.8595, 0.186, 0.5955]]}, "definitions": "The barrier for holes is the channel's valence edge less the insulator's, and that for electrons is the insulator's conduction edge less the channel's. By our own rule, the glass's valence edge passes over one filled level for every 20 anions, which in oxides usually puts it 0.2 to 0.7 eV under the highest, and with nitrogen can put it further. Its conduction edge passes over up to as many empty levels that are spread over fewer than ten atoms.", "run_times": ["r²SCAN and HSE06 on the channel's crystal (4 atoms): 11 s on 16 vCPUs (Intel Xeon).", "melt, quench and vibrations of the glass with PET-MAD, 6 runs (108 atoms): 2,127 to 2,762 s each on 4 vCPUs (AMD EPYC).", "r²SCAN relaxation of the glass in the DFT code, 6 runs (108 atoms): 172 to 820 s each on 16 vCPUs (AMD EPYC, Intel Xeon).", "levels of the glass in the DFT code, once with HSE06 and twice with dielectric-dependent PBE0, 6 runs (108 atoms): 312 to 695 s each on 16 vCPUs (AMD EPYC, Intel Xeon).", "melt and quench of the insulator on the channel with PET-MAD, 10 runs (291 atoms): 817 to 1,413 s each on 16 vCPUs (AMD EPYC, Intel Xeon).", "r²SCAN relaxation of the stack in the DFT code, 10 runs (381 atoms): 419 to 1,259 s each on 16 vCPUs (AMD EPYC, Intel Xeon)."]}